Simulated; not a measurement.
{"material": "amorphous SiO₂/largely crystalline HfO₂ with an oxide layer of 75% Ta and 25% P", "family": "dipole layers between amorphous silica and largely crystalline hafnia", "design": {"dopant": "Ta", "codopant": "P", "share": 25}, "added_cations_1e14_per_cm2": {"P": 1.81, "Ta": 5.44}, "method": "Learned potentials made this structure. NEP89 quenched the two films, and PET-MAD relaxed them, and then, with every mass set to 25 u, melted the middle of the stack at 5000 K, held it at 3200 K for 4.5 ps, cooled it to 1400 K in 9 ps and then to 100 K, and relaxed it. r²SCAN at 500 eV (PAW, Γ point, dipole correction) then relaxed it for up to 12 steps, towards 0.12 eV/Å. Atoms tagged 0 stayed where the potentials put them, and those tagged 2 moved as one body. The undoped stacks' and crystalline oxides' values were calculated beforehand in the DFT code, with the same PAW files. A threshold shift is the vacuum step of a blank, which is the same stack with a layer of HfO₂, less this stack's. In trials with P alone, no chain of bonds joined the silica to the hafnia in 3 of 16 cells. The shift of such a cell is that of two separate faces with the oxide between them, and not of a bonded gate stack.", "check_against_measurements": "This method missed its check: for six elements, differences between mean shifts were 0.32 V off, where 0.25 was allowed and predicting no change gives 0.44. That supports a large change's direction, and not its size. The other quantities are unchecked.", "limits": "There is no silicon channel, gate metal or fixed charge, and the layer was put at the interface by hand. The potentials have no explicit long-range electrostatics. PET-MAD's energies favour large dipoles more than r²SCAN's do, so it probably exaggerates differences between layers. The slab's free faces can set its gap. The melt's height is fixed by an assumed volume for each oxide, which the added thickness mostly repeats.", "note": "This is one small glass. Its step scatters from glass to glass by 0.6 to 1.2 V, depending on the layer, so only the mean of many is a prediction. A state's shares are as the DFT code divides it among the atoms, and another division would give other shares.", "zero_of_the_shifts": "The blank only adds HfO₂ to HfO₂, which should shift nothing, yet its vacuum step lies 0.26 ± 0.05 V from that of the stack with no layer, for an unknown cause. So the zero of these shifts is unsure by about that much, and those from the blank were mostly more negative than the measured ones. This layer's mean shift is negative from the blank and positive from the stack with no layer, so the calculation doesn't show which way it moves a threshold.", "threshold_shift_of_all_cells_V": {"mean": -0.209, "standard_error": 0.077, "cells": 125, "mean_from_the_stack_with_no_layer": 0.042}, "r2SCAN": {"vacuum_step_hafnia_less_silica_eV": -0.657, "slab_gap_eV": 4.179, "highest_filled_state_shares": {"O": 0.95, "Si": 0.0, "Hf": 0.03, "Ta": 0.02, "P": 0.0}, "lowest_empty_state_shares": {"O": 0.39, "Si": 0.0, "Hf": 0.6, "Ta": 0.0, "P": 0.0}, "threshold_shift_V": -1.271, "largest_force_left_eV_per_angstrom": 0.112, "dopants": {"P": {"effective_coordination_number": 3.95, "oxygen_bond_angstrom": 1.541, "share_of_its_oxygens_on_Si": 0.25, "share_of_its_oxygens_on_Hf": 0.5}, "Ta": {"effective_coordination_number": 4.75, "oxygen_bond_angstrom": 1.918, "share_of_its_oxygens_on_Si": 0.38, "share_of_its_oxygens_on_Hf": 0.29}}, "Si_O_Si_bridges": 42, "oxygens_on_one_Si": 11, "O_O_bonds": 0}, "structure_from_the_learned_potentials": {"cell_angstrom": [10.5, 10.5, 30.0], "elements": "O O O O Si O O Si Si Si O O Si O O O O Si Si O O O O O Si Si O Si O O O O O Si Si Si O Si Si Si Si O O O O O O Si O O O O O O O O O O Si Si Si O O Si O O Si O O O Si O O O O O Hf O O Hf O O O O Hf O O O O O O O Hf O Hf O Hf O O Hf O O Hf Hf Hf Hf O Hf Hf O O Hf O O Hf O O O O O O Hf Hf O Hf O O O O O Hf Hf Hf O O Hf O Hf O O Hf O O O O O Ta P P O O O O O O Ta Ta O O Ta O Ta O O O O Ta O O O O O", "tags": "1011010000011000100100010110010101111111100011011001010111101110100100012111122221221221111122111222111211122112121221212111211212122222122112221111111111111111111111111111", "positions_angstrom": [[2.634, 7.147, 10.057], [8.428, 9.501, 7.453], [1.213, 2.715, 9.643], [8.43, 4.168, 13.435], [6.46, 1.243, 5.976], [3.438, 1.191, 17.186], [7.334, 5.438, 5.693], [0.918, 10.482, 6.49], [5.293, 10.36, 8.221], [8.407, 6.592, 6.152], [3.147, 2.494, 6.059], [8.322, 6.868, 13.028], [8.663, 8.479, 12.843], [2.041, 4.934, 6.03], [6.105, 4.55, 7.943], [6.341, 0.931, 7.569], [5.436, 10.341, 9.898], [0.314, 2.493, 8.303], [7.405, 8.448, 8.148], [1.391, 9.812, 10.336], [0.814, 1.424, 7.213], [8.409, 8.034, 5.321], [5.873, 8.886, 7.76], [5.021, 5.139, 10.232], [0.693, 5.272, 6.897], [6.249, 8.925, 10.859], [4.795, 1.254, 11.977], [3.574, 0.929, 6.105], [9.287, 2.164, 8.696], [5.092, 2.602, 9.615], [3.861, 0.274, 7.58], [1.801, 0.282, 12.608], [2.281, 0.068, 5.592], [0.28, 9.37, 9.245], [3.385, 7.504, 11.458], [8.306, 5.648, 14.158], [4.632, 4.981, 15.061], [1.144, 6.602, 9.651], [8.857, 1.31, 10.065], [4.883, 3.585, 14.203], [1.189, 9.457, 11.925], [7.872, 6.982, 7.644], [10.147, 10.115, 5.542], [5.003, 0.852, 5.306], [7.298, 9.127, 12.066], [0.017, 7.799, 9.654], [0.218, 3.897, 7.562], [5.632, 1.473, 10.652], [3.038, 3.867, 11.152], [9.927, 5.966, 6.126], [1.153, 6.205, 8.125], [4.845, 8.241, 11.204], [7.592, 0.254, 5.316], [2.31, 8.328, 12.325], [3.555, 4.084, 8.07], [7.242, 1.384, 10.38], [3.744, 6.167, 12.279], [5.776, 2.536, 15.017], [1.439, 3.776, 10.881], [6.264, 4.364, 6.311], [4.278, 4.782, 11.648], [9.492, 10.324, 9.66], [0.832, 5.272, 10.533], [4.898, 4.13, 8.984], [9.374, 1.855, 11.487], [6.743, 2.852, 5.862], [3.355, 4.049, 6.444], [5.315, 4.105, 12.694], [0.94, 9.397, 7.694], [4.732, 4.597, 5.756], [8.635, 9.6, 5.844], [7.257, 8.348, 9.747], [4.576, 9.611, 22.878], [0.491, 7.276, 17.453], [8.482, 9.86, 19.07], [6.134, 4.206, 20.231], [9.75, 4.663, 19.381], [7.345, 0.865, 24.638], [2.047, 9.609, 22.672], [0.805, 2.611, 24.26], [7.345, 7.867, 24.65], [3.069, 5.973, 18.8], [7.345, 4.36, 24.644], [4.902, 4.365, 24.686], [4.587, 0.702, 18.989], [4.902, 7.859, 24.689], [4.581, 2.613, 22.873], [8.116, 7.909, 20.91], [8.565, 0.892, 21.08], [8.485, 4.49, 21.055], [3.337, 4.449, 21.018], [1.938, 1.112, 15.022], [6.05, 2.612, 24.267], [9.824, 9.611, 22.881], [4.543, 4.615, 19.043], [0.154, 6.529, 19.914], [7.392, 2.626, 20.57], [4.903, 0.864, 24.689], [7.296, 6.12, 22.689], [6.049, 9.611, 24.27], [8.327, 6.174, 18.91], [2.838, 7.845, 21.029], [9.998, 0.831, 19.316], [0.8, 6.112, 24.263], [2.169, 2.557, 20.489], [2.031, 9.695, 20.559], [0.797, 0.937, 20.862], [3.462, 7.862, 23.158], [6.045, 6.112, 24.27], [0.891, 4.152, 20.394], [10.434, 0.725, 17.032], [8.709, 7.863, 23.171], [1.991, 3.636, 16.535], [7.295, 9.613, 22.685], [7.086, 6.123, 20.472], [4.579, 6.114, 22.87], [10.157, 4.365, 24.691], [8.678, 9.121, 14.281], [2.098, 7.865, 24.636], [6.088, 1.131, 20.394], [9.825, 6.115, 22.877], [2.012, 6.034, 20.503], [7.186, 9.798, 20.552], [3.361, 0.802, 20.961], [3.465, 4.363, 23.155], [5.567, 9.243, 19.601], [3.806, 2.715, 19.232], [2.052, 2.614, 22.672], [5.466, 6.6, 19.42], [2.098, 4.359, 24.629], [4.444, 8.138, 18.137], [3.467, 0.862, 23.155], [8.713, 4.364, 23.17], [10.158, 0.863, 24.689], [9.828, 2.615, 22.877], [0.804, 9.609, 24.262], [3.193, 9.636, 18.957], [8.715, 0.863, 23.167], [2.098, 0.86, 24.626], [5.935, 1.715, 17.769], [9.521, 7.979, 18.765], [2.049, 6.118, 22.676], [10.156, 7.86, 24.694], [7.3, 2.618, 22.683], [7.588, 0.4, 15.944], [0.225, 3.598, 14.667], [3.224, 1.058, 13.648], [5.662, 5.622, 16.056], [1.412, 7.808, 16.329], [2.775, 8.202, 16.855], [0.705, 8.924, 15.546], [10.149, 4.495, 17.462], [5.273, 7.011, 16.498], [0.39, 9.336, 19.455], [8.918, 2.659, 19.23], [1.768, 1.8, 16.813], [0.555, 4.918, 15.912], [1.639, 6.497, 15.465], [9.538, 5.864, 15.147], [5.805, 0.83, 16.153], [5.68, 4.69, 17.273], [9.368, 10.064, 15.782], [8.938, 8.728, 16.95], [1.22, 1.981, 18.713], [3.436, 2.92, 13.88], [0.813, 3.279, 12.253], [9.736, 2.711, 13.233], [4.515, 0.202, 14.621], [5.214, 9.779, 17.174], [6.97, 5.668, 15.182], [9.58, 1.218, 14.258], [10.151, 8.905, 12.212]]}, "structure_after_r2SCAN": {"cell_angstrom": [10.5, 10.5, 30.0], "elements": "O O O O Si O O Si Si Si O O Si O O O O Si Si O O O O O Si Si O Si O O O O O Si Si Si O Si Si Si Si O O O O O O Si O O O O O O O O O O Si Si Si O O Si O O Si O O O Si O O O O O Hf O O Hf O O O O Hf O O O O O O O Hf O Hf O Hf O O Hf O O Hf Hf Hf Hf O Hf Hf O O Hf O O Hf O O O O O O Hf Hf O Hf O O O O O Hf Hf Hf O O Hf O Hf O O Hf O O O O O Ta P P O O O O O O Ta Ta O O Ta O Ta O O O O Ta O O O O O", "tags": "1011010000011000100100010110010101111111100011011001010111101110100100012111122221221221111122111222111211122112121221212111211212122222122112221111111111111111111111111111", "positions_angstrom": [[2.744, 7.271, 9.968], [8.428, 9.501, 7.453], [1.258, 2.756, 9.611], [8.642, 4.536, 13.288], [6.46, 1.243, 5.976], [3.709, 1.787, 17.069], [7.334, 5.438, 5.693], [0.918, 10.482, 6.49], [5.293, 10.36, 8.221], [8.407, 6.592, 6.152], [3.147, 2.494, 6.059], [8.48, 7.217, 12.865], [8.808, 8.827, 12.801], [2.041, 4.934, 6.03], [6.105, 4.55, 7.943], [6.341, 0.931, 7.569], [5.476, 10.398, 9.892], [0.314, 2.493, 8.303], [7.405, 8.448, 8.148], [1.516, 9.971, 10.28], [0.814, 1.424, 7.213], [8.409, 8.034, 5.321], [5.873, 8.886, 7.76], [5.054, 5.257, 10.121], [0.693, 5.272, 6.897], [6.337, 9.028, 10.87], [4.908, 1.423, 11.944], [3.574, 0.929, 6.105], [9.287, 2.164, 8.696], [5.171, 2.625, 9.565], [3.861, 0.274, 7.58], [2.086, 0.459, 12.552], [2.281, 0.068, 5.592], [0.36, 9.441, 9.28], [3.454, 7.615, 11.402], [8.568, 6.018, 13.992], [4.975, 5.411, 14.897], [1.252, 6.675, 9.631], [8.931, 1.378, 10.106], [5.169, 3.98, 14.083], [1.367, 9.686, 11.896], [7.872, 6.982, 7.644], [10.147, 10.115, 5.542], [5.003, 0.852, 5.306], [7.402, 9.413, 12.012], [0.135, 7.871, 9.711], [0.218, 3.897, 7.562], [5.729, 1.533, 10.61], [3.204, 3.889, 11.038], [9.927, 5.966, 6.126], [1.153, 6.205, 8.125], [4.952, 8.308, 11.235], [7.592, 0.254, 5.316], [2.386, 8.453, 12.253], [3.555, 4.084, 8.07], [7.32, 1.389, 10.388], [3.715, 6.236, 12.191], [6.151, 2.982, 14.834], [1.595, 3.83, 10.806], [6.264, 4.364, 6.311], [4.369, 4.91, 11.555], [9.568, 10.384, 9.704], [1.006, 5.339, 10.529], [4.898, 4.13, 8.984], [9.446, 2.105, 11.44], [6.743, 2.852, 5.862], [3.355, 4.049, 6.444], [5.547, 4.394, 12.533], [0.94, 9.397, 7.694], [4.732, 4.597, 5.756], [8.635, 9.6, 5.844], [7.298, 8.391, 9.752], [4.961, 10.425, 22.7], [0.93, 8.104, 17.474], [8.818, 10.653, 18.88], [6.51, 4.985, 20.092], [10.14, 5.413, 19.216], [7.73, 1.679, 24.46], [2.432, 10.423, 22.494], [1.19, 3.426, 24.082], [7.73, 8.681, 24.472], [3.481, 6.818, 18.641], [7.73, 5.174, 24.466], [5.287, 5.179, 24.508], [4.916, 1.398, 18.844], [5.287, 8.673, 24.511], [4.966, 3.428, 22.695], [8.505, 8.7, 20.7], [8.946, 1.688, 20.901], [8.88, 5.268, 20.885], [3.73, 5.262, 20.828], [2.146, 1.548, 14.901], [6.435, 3.426, 24.089], [10.209, 10.425, 22.703], [4.904, 5.369, 18.935], [0.509, 7.284, 19.837], [7.768, 3.406, 20.403], [5.288, 1.678, 24.511], [7.681, 6.934, 22.511], [6.434, 10.425, 24.092], [8.726, 6.889, 18.756], [3.233, 8.636, 20.878], [10.343, 1.593, 19.143], [1.185, 6.926, 24.085], [2.521, 3.332, 20.282], [2.398, 10.468, 20.399], [1.188, 1.753, 20.673], [3.847, 8.676, 22.98], [6.43, 6.927, 24.092], [1.294, 4.946, 20.22], [10.755, 1.257, 16.922], [9.094, 8.677, 22.993], [2.347, 4.175, 16.224], [7.68, 10.427, 22.507], [7.486, 6.888, 20.303], [4.964, 6.928, 22.692], [10.542, 5.18, 24.513], [8.832, 9.467, 14.242], [2.483, 8.679, 24.458], [6.462, 1.925, 20.2], [10.21, 6.929, 22.699], [2.39, 6.842, 20.341], [7.537, 10.599, 20.362], [3.737, 1.574, 20.761], [3.85, 5.177, 22.977], [5.909, 10.023, 19.443], [4.156, 3.476, 19.036], [2.437, 3.428, 22.494], [5.89, 7.352, 19.219], [2.484, 5.173, 24.451], [4.759, 8.765, 17.972], [3.852, 1.676, 22.977], [9.098, 5.178, 22.992], [10.543, 1.677, 24.511], [10.213, 3.43, 22.699], [1.189, 10.423, 24.084], [3.528, 10.299, 18.784], [9.1, 1.677, 22.989], [2.483, 1.674, 24.448], [6.262, 2.253, 17.568], [9.875, 8.733, 18.709], [2.434, 6.932, 22.498], [10.541, 8.674, 24.516], [7.686, 3.432, 22.505], [7.952, 0.914, 15.811], [0.341, 3.908, 14.632], [3.456, 1.416, 13.556], [5.968, 6.112, 15.902], [1.753, 8.423, 16.227], [3.147, 8.886, 16.581], [0.978, 9.443, 15.352], [10.599, 5.253, 17.291], [5.539, 7.501, 16.282], [0.704, 10.114, 19.415], [9.273, 3.449, 19.045], [2.049, 2.36, 16.635], [0.887, 5.401, 15.674], [1.909, 7.057, 15.442], [9.894, 6.314, 14.835], [6.176, 1.315, 15.985], [5.996, 5.231, 17.155], [9.704, 10.51, 15.628], [9.233, 9.257, 16.872], [1.512, 2.781, 18.5], [3.722, 3.294, 13.798], [1.053, 3.347, 12.226], [9.922, 3.028, 13.172], [4.763, 0.671, 14.559], [5.576, 10.275, 16.949], [7.312, 6.104, 15.091], [9.861, 1.49, 14.125], [10.3, 9.237, 12.181]]}, "run_times": ["melt and quench of 2 cells with the learned potential PET-MAD, 64 runs (172 atoms): 3,131 to 8,071 s each on 4 vCPUs (AMD EPYC).", "r²SCAN relaxation, 128 runs (172 atoms): 114 to 1,486 s each on 16 vCPUs (AMD EPYC, Intel Xeon).", "HSE06 single point, 4 runs (172 atoms): 612 to 1,026 s each on 16 vCPUs (AMD EPYC, Intel Xeon)."]}